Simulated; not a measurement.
{"formula": "Ca2FeO4", "space_group": "Pbam", "property": "electric field gradients and quadrupole couplings", "method": {"name": "r²SCAN+U (U = 2.5 eV on Fe)", "program": "dft", "known_error": "In our tests on 74 crystals, none a known magnet or with a U, 83 quadrupole couplings lay typically 10% from the measured ones, but small ones can be far off, and in four salts with nearly degenerate d orbitals Fe's Mössbauer splittings were mostly 1.6 to 3 times too large."}, "notes": ["The gradients are for atoms at rest. Vzz is the tensor's principal value of largest size. A coupling is the size of eQVzz/h, for the isotope's tabulated quadrupole moment Q (Stone, IAEA, INDC(NDS)-0833, 2021). A site's number counts its element's sites in the structure's order.", "The gradients are those of the magnetic state, whose order, uneven filling of the orbitals or slight distortion can give a site a gradient or an asymmetry that the structure's symmetry forbids. Where it makes a site's atoms differ, the largest is given. An NQR line leaves out the hyperfine field of that order, which would split it.", "The remaining notes are on the crystal's structure and ground state.", "r²SCAN+U can choose the wrong magnetic order, or give one to a crystal that really has none."], "caution": "Some of these results are doubtful; see the notes after them.", "values": {"sites": {"Ca": {"Vzz_1e21_V_per_m2": -3.21, "asymmetry": 0.21, "isotope": "43Ca", "quadrupole_coupling_size_MHz": 3.16, "highest_NQR_line_MHz": 0.675}, "Fe": {"Vzz_1e21_V_per_m2": -5.88, "asymmetry": 0.41}, "O1": {"Vzz_1e21_V_per_m2": -6.6, "asymmetry": 0.78, "Vzz_axis": "at 88° to its shortest bond (to Fe)", "isotope": "17O", "quadrupole_coupling_size_MHz": 4.09, "highest_NQR_line_MHz": 1.12}, "O2": {"Vzz_1e21_V_per_m2": 8.48, "asymmetry": 0.17, "Vzz_axis": "towards a neighbouring Fe", "isotope": "17O", "quadrupole_coupling_size_MHz": 5.25, "highest_NQR_line_MHz": 1.57}}}, "structure": {"cell": {"a": 5.728, "b": 9.077, "c": 3.215}, "sites": [["Ca", "4g", 0.0877, 0.3184, 0], ["Fe", "2b", 0, 0, 0.5], ["O", "4g", 0.2209, 0.0534, 0], ["O", "4h", 0.12, 0.8142, 0.5]], "relaxed_in": "r²SCAN+U (U = 2.5 eV on Fe)", "starting_structure": "a calculated one from the Open Quantum Materials Database"}, "ground_state": {"method": "r²SCAN+U", "program": "dft", "energy_above_hull_meV_per_atom": 34, "magnetic_order": "ferromagnetic", "kind_of_order_is_decided_in_this_method": false}, "notes_on_the_results": {"notes": ["By Löwdin's projections, O1's p orbital along the axis of Vzz holds 1.77 electrons, and the two across it 1.64 each on average; O2's p orbital along the axis of Vzz holds 1.53 electrons, and the two across it 1.73 each on average. These counts move charge from anions to cations, so they compare only between sites with like neighbours, and to about 0.03 electron. In our tests such counts followed large changes of a gradient, but not always those of about 10%.", "At Ca and Fe, a coarser mesh of k-points may change the gradient by up to a quarter, or by 0.04 × 10²¹ V/m² where it is small.", "The remaining notes are on the crystal's structure and ground state.", "Another structure of this formula, one built by analogy in space group Pbca, lies 33 meV per atom below the crystal.", "The magnetic order is undecided, since the lowest states are too close to rank with confidence.", "The gap depends on the order: in r²SCAN+U and on the same k-points, another state, with opposed spins and no net moment, has a gap of 0.28 eV.", "The electrons with a U may settle in several states, and this is the lowest that a search found in this cell.", "The crystal comes out as a metal with its U, which suits insulators: a U favours moments, and an order of charges or orbitals that would open a gap can be missed."]}, "run_times": {"this_property": ["r²SCAN+U single point with electric field gradients, 2 runs (14 atoms, spin-polarised): 32 s (528 k-points) and 33 s (1,120 k-points) on 16 vCPUs.", "r²SCAN+U single point (14 atoms, 528 k-points, spin-polarised): 20 s on 16 vCPUs (AMD EPYC).", "Together these used 23 vCPU-minutes."]}}